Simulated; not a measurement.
{"formula": "Li3MnV2Se6", "space_group": "C2/m", "property": "relaxed structure and formation energy", "method": {"name": "r²SCAN", "program": "dft", "known_error": "On magnetic metals in our tests, it missed measured formation enthalpies by 0.08 eV per atom and volumes by 2% on average. Its competing phases and elements may have used any of our builds. Put on one zero, their energies agreed within 0.13 meV per atom in nine of ten, but about one magnetic run in fifty ended in another state."}, "notes": ["A learned potential took the relaxation's first steps, and DFT finished it. No distortion of lower symmetry was looked for, except any that an order of spins or orbitals brings, so the crystal may be unstable against one.", "The hull is built from a list of measured and predicted phases of these elements, in the same method. Most of those were relaxed by a learned potential and then loosely by DFT, which in a few left the potential's cell as it was.", "In our tests the cohesive energies of 22 transition metals missed by 0.4 eV per atom on average, and a compound carries its elements' errors in proportion.", "The states at the Fermi level are averaged over about 0.1 eV.", "A label such as Li1 counts that element's sites, in the structure's order.", "Our list of phases has no other structure of this formula, so none was compared.", "Without a U, r²SCAN can turn an insulating sulfide or selenide with moments into a metal, as r²SCAN did GaV₄S₈ in our tests, though most such metals had no gap in HSE06 either.", "r²SCAN can give a metal moments that are too large, or that the real one lacks, and can choose the wrong order."], "structure": {"cell": {"a": 16.613, "b": 3.712, "c": 7.577, "beta": 106.12}, "sites": [["Li", "2a", 0, 0, 0], ["Li", "4i", 0.334, 0, 0.6453], ["Mn", "2c", 0, 0, 0.5], ["V", "4i", 0.3212, 0, 0.1481], ["Se", "4i", 0.1652, 0, 0.607], ["Se", "4i", 0.167, 0, 0.0776], ["Se", "4i", 0.4895, 0, 0.2567]], "relaxed_in": "r²SCAN", "before_relaxation": {"source": "a calculated one, made by putting other elements into a structure from the Materials Project or the Crystallography Open Database and relaxing it with the learned potential PET-OMat", "space_group": "C2/m", "cell": {"a": 16.582, "b": 3.743, "c": 7.612, "beta": 107.04}, "sites": [["Li", "2a", 0, 0, 0], ["Li", "4i", 0.3337, 0, 0.6476], ["Mn", "2c", 0, 0, 0.5], ["V", "4i", 0.3243, 0, 0.1473], ["Se", "4i", 0.1629, 0, 0.6082], ["Se", "4i", 0.168, 0, 0.0797], ["Se", "4i", 0.4911, 0, 0.2597]]}}, "values": {"formation_energy_eV_per_atom": -1.111, "energy_above_hull_meV_per_atom": 13, "cohesive_energy_eV_per_atom": 3.82, "band_gap_eV": 0.0, "states_at_fermi_level_per_eV_per_atom": 0.23, "unenhanced_sommerfeld_coefficient_mJ_per_K2_per_mol_of_atoms": 0.55, "density_g_per_cm3": 4.82, "volume_Å3_per_atom": 18.7, "magnetic_order": "ferromagnetic", "kind_of_order_is_decided_in_this_method": true, "net_moment_μB_per_formula_unit": 8.0, "dimensions_of_bonding": 3, "is_polar": false, "nearest_neighbours_Å": {"V–Se": 2.47, "Mn–Se": 2.59, "Li–Se": 2.67}, "neighbours": {"Li1": "6 Se (2 at 2.67 and 4 at 2.73 Å) [LiSe₆ octahedron, angles 84 to 96°]", "Li2": "6 Se at 2.67 to 2.82 Å [LiSe₆ octahedron, angles 82 to 98°]", "Mn": "6 Se (4 at 2.59 and 2 at 2.64 Å) [MnSe₆ octahedron, angles 86 to 94°]", "V": "6 Se at 2.47 to 2.69 Å and 2 V at 3.34 Å [VSe₆ octahedron, angles 85 to 97°]", "Se1": "2 V at 2.59 Å, 1 Mn at 2.64 Å and 3 Li (2 at 2.67 and 1 at 2.74 Å)", "Se2": "3 V (1 at 2.47 and 2 at 2.57 Å) and 3 Li (1 at 2.67 and 2 at 2.81 Å)", "Se3": "2 Mn at 2.59 Å, 1 V at 2.69 Å and 3 Li (2 at 2.73 and 1 at 2.82 Å)"}, "shortest_distances_of_other_pairs_Å": {"Li–Li": 3.56, "Mn–Mn": 3.71, "Li–V": 3.71, "Li–Mn": 3.73, "Mn–V": 3.87}, "lowest_mixture_of_other_formulas": [{"formula": "LiV2Se4", "space_group": "C2/m", "share_of_atoms": 0.583, "formation_energy_eV_per_atom": -1.046, "structure_is_by_analogy": true}, {"formula": "Li2Se", "space_group": "Fm-3m", "share_of_atoms": 0.25, "formation_energy_eV_per_atom": -1.429, "structure_is_from": "the Materials Project"}, {"formula": "MnSe", "space_group": "F-43m", "share_of_atoms": 0.167, "formation_energy_eV_per_atom": -0.94, "structure_is_from": "the Materials Project"}], "energy_above_that_mixture_meV_per_atom": 13}, "notes_on_the_results": {"notes": ["Through its 6 Se, Li1 shares edges with 6 Li, 2 Mn and 4 V, and corners with 4 Mn and 2 V. Through its 6 Se, Li2 shares edges with 6 Li, 2 Mn and 4 V, and corners with 1 Mn and 5 V. Through its 6 Se, Mn shares edges with 6 Li, 2 Mn and 4 V, and corners with 6 Li. Through its 6 Se, V shares edges with 6 Li, 2 Mn and 4 V, and corners with 6 Li.", "The formation energy is relative to bcc Li, antiferromagnetic δ-Mn (lower in r²SCAN than its usual form), bcc V and trigonal Se.", "The MnSe in the mixture lies 40 meV per atom below its usual form, which is in space group Fm-3m (COD 1541251)."]}, "run_times": {"relaxation_and_ground_state": ["The learned potential PET-OMat, first guess at the structure, which DFT may not use (12 atoms): 7 s on 4 vCPUs (Intel Xeon).", "r²SCAN single point (12 atoms, 48 k-points, spin-polarised): 31 s on 4 vCPUs (Intel Xeon).", "r²SCAN single point, 22 runs (spin-polarised): from 7 s (12 atoms, 240 k-points, light settings) to 75 s (48 atoms, 80 k-points, light settings) on 16 vCPUs, summing to 13 min.", "r²SCAN relaxation, 3 runs (spin-polarised): from 24 s (12 atoms, 200 k-points, 6 steps) to 5.7 min (24 atoms, 300 k-points, 8 steps) on 16 vCPUs (Intel Xeon), summing to 7.0 min.", "r²SCAN single point with band energies, 3 runs (12 atoms, 600 k-points, spin-polarised): from 45 s (bands at 11 k-points) to 1.7 min (bands at 282 k-points) on 16 vCPUs (Intel Xeon), summing to 3.8 min.", "Together these used 6.5 vCPU-hours."]}}